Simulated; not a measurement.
{"material": "amorphous Zr₆₆Ti₃₄ oxide", "nominal_atomic_percent": {"O": 66.67, "Ti": 11.33, "Zr": 22.0}, "how_its_cells_were_made": "The learned potential PET-MAD-S 1.6 cooled 6 melts of about 100 atoms (starting temperature 3600 to 4100 K) at 79 to 89 K/ps, with its pressure corrected to DFT's, to 45% of their starting temperature, and then to 300 K in a few ps. VASP, in r²SCAN+rVV10 without spin, then relaxed each glass's atoms and volume at 0 K. Springs kept the hot anions from pairing. So fast a quench leaves more disorder than a real glass has, and the composition may really crystallise or unmix.", "cell": "Number 2 of 6. One cell's values scatter about the glass's.", "atoms_in_the_cell": {"O": 68, "Ti": 12, "Zr": 22}, "structure": {"method": "A learned potential's quench, last relaxed in r²SCAN+rVV10 by our DFT code.", "cubic_cell_side_angstrom": 10.794, "positions_angstrom": {"O": [[9.19, 4.06, 8.12], [3.05, 5.27, 2.29], [3.59, 8.83, 5.83], [0.9, 4.22, 0.48], [4.02, 7.6, 8.9], [5.01, 0.24, 4.93], [6.09, 9.46, 1.32], [4.68, 4.57, 0.39], [1.09, 1.06, 7.03], [1.76, 10.27, 4.86], [8.8, 9.88, 1.86], [5.35, 5.2, 7.59], [5.25, 6.46, 5.38], [6.32, 4.49, 4.23], [9.53, 2.79, 0.46], [4.32, 0.81, 7.86], [10.2, 10.51, 10.64], [7.29, 2.35, 8.81], [7.05, 0.25, 7.25], [2.72, 6.76, 6.98], [8.54, 5.11, 0.6], [8.67, 7.96, 0.17], [2.93, 2.84, 1.82], [1.45, 8.79, 8.11], [0.56, 6.1, 8.31], [9.72, 1.96, 5.77], [6.2, 6.15, 2.4], [4.26, 0.63, 2.4], [9.63, 2.93, 2.93], [4.06, 10.56, 10.42], [1.76, 7.7, 10.7], [9.95, 8.34, 3.84], [9.13, 5.74, 3.45], [2.78, 2.58, 10.19], [0.82, 1.37, 1.28], [2.75, 4.83, 5.15], [4.22, 3.29, 3.92], [6.71, 9.82, 9.63], [9.98, 1.53, 8.77], [1.58, 0.63, 9.6], [9.1, 9.47, 8.69], [3.35, 3.45, 7.15], [1.02, 3.31, 8.41], [0.28, 6.77, 5.75], [10.54, 9.74, 6.39], [10.08, 0.25, 3.74], [0.65, 4.67, 3.56], [7.32, 0.84, 3.34], [4.24, 7.57, 0.94], [4.26, 8.31, 3.33], [2.37, 9.74, 2.0], [2.86, 5.34, 9.45], [0.09, 4.23, 6.18], [7.98, 10.08, 5.3], [6.65, 3.02, 1.82], [1.31, 2.32, 4.32], [7.16, 8.2, 3.54], [8.47, 6.74, 8.5], [0.45, 6.58, 1.94], [6.83, 4.71, 9.61], [6.0, 8.37, 7.33], [5.71, 1.81, 10.71], [6.25, 7.1, 10.26], [8.39, 7.43, 5.96], [6.14, 2.82, 6.31], [8.05, 4.97, 6.06], [7.95, 0.89, 0.51], [1.75, 7.67, 3.91]], "Ti": [[5.7, 7.93, 2.33], [2.46, 3.9, 3.5], [10.26, 2.73, 7.44], [4.54, 7.53, 6.69], [0.22, 0.37, 5.35], [1.98, 7.16, 9.05], [10.59, 3.22, 4.49], [8.61, 9.47, 3.63], [8.54, 9.76, 10.63], [0.06, 6.79, 3.74], [2.82, 4.13, 0.45], [7.98, 6.49, 10.23]], "Zr": [[7.14, 4.02, 7.65], [1.85, 4.88, 7.09], [3.57, 10.08, 3.95], [2.69, 1.79, 8.12], [0.48, 2.38, 10.26], [2.79, 0.73, 0.94], [9.68, 0.99, 1.83], [9.59, 6.01, 7.0], [4.92, 5.71, 9.52], [7.84, 9.06, 7.11], [6.72, 0.98, 5.35], [4.75, 4.36, 5.63], [7.51, 3.07, 10.75], [5.3, 4.32, 2.43], [2.38, 7.66, 1.9], [5.96, 0.79, 8.92], [1.55, 8.38, 6.0], [0.14, 10.37, 8.57], [10.1, 4.66, 1.75], [6.18, 0.77, 1.7], [7.4, 6.22, 4.42], [4.99, 8.83, 10.29]]}}, "density": {"method": "The volume that VASP's r²SCAN+rVV10 gave after the learned potential's quench.", "known_error": "It was 4% from the measured density (root mean square) in 45 oxide glasses and dense films.", "g_per_cm3": 4.85}, "thermal_conductivity": {"method": "Calculated by the harmonic theory of Allen and Feldman, in r²SCAN+rVV10 without spin, by our plane-wave PAW DFT code. That relaxed the cell's atoms again at its volume, to 0.003 eV/Å, and found its force constants by perturbation theory, at 500 eV and Γ. They were interpolated to 4×4×4 wavevectors, with the long-ranged forces of the Born charges. A mode's diffusivity sums its couplings to the others by the heat flux, and we gave that sum's delta function a Gaussian's standard deviation of 1.2 meV, which is four spacings of the lower half of the modes. The modes have Bose–Einstein statistics, and the structure is frozen at every temperature. Anharmonicity, the long free paths of sound waves, any electrons' heat and a film's interfaces are left out.", "known_error": "It usually reads low, and it failed its check on films. For about 55 bulk oxide glasses at room temperature, it gave a median 0.8 of the measured value, and 0.65 to 1.1 for eight in ten. About a quarter of those were measured as diffusivities, which we multiplied by our own heat capacities. For 19 oxide and nitride films the median was 0.8 too, but that range was 0.5 to 1.6, and it predicted the changes between one laboratory's films no better than assuming none. In–Zn and In–Ga–Zn oxides read 0.45 to 0.75, and no oxide of Hf or Zr could be checked. Other temperatures are nearly unchecked, and the cold values can be much lower still, as Si₃N₄'s was at 100 K.", "at_300_k_w_per_m_k": 1.03, "along_x_y_and_z_at_300_k_w_per_m_k": [0.98, 0.975, 1.14], "by_temperature_w_per_m_k": {"100 K": 0.481, "150 K": 0.691, "200 K": 0.845, "250 K": 0.954, "300 K": 1.03, "400 K": 1.13, "500 K": 1.18, "600 K": 1.21}}, "dielectric_response": {"method": "Perturbation theory in r²SCAN+rVV10 by our DFT code, on a shifted 2×2×2 mesh, with the ions' part from the harmonic modes at Γ. One soft mode can dominate that part in a cell.", "known_error": "These weren't themselves checked against measurements. In 356 oxide cells both constants were a median 2% above those of a method in VASP, whose static constant erred by about 25% against measured oxides. That one was 1.6 to 1.8 times too high for five of nine films with much La or Zr, and only 0.4 to 0.6 of the four highest measured constants, those of Nb₂O₅, SrTa₂O₆, LaLuO₃ and a bismuth borate.", "electronic_dielectric_constant": 4.86, "static_dielectric_constant": 27.9, "mean_born_charges_e": {"O": -2.59, "Ti": 4.98, "Zr": 5.27}}, "run_times": ["r²SCAN+rVV10 relaxation, perturbation theory with a field and Allen–Feldman sums in our DFT code (102 atoms): 655 s on 16 vCPUs (AMD EPYC)."]}